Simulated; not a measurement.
{"formula": "Cs2MnCl4", "space_group": "P2_1/m", "property": "refractive index and optical absorption", "method": {"name": "r²SCAN+U+rVV10 by independent particles, moved to HSE06's gap, without excitons, local fields, phonons or spin–orbit coupling", "program": "dft", "known_error": "We have no test on magnets, and in our tests on 54 other crystals with direct gaps over 1.2 eV, it missed the refractive index measured below the gap by 3% on average."}, "notes": ["In a magnet one shift for all transitions is crude, and those within an ion's own shell, which colour many such crystals, are missing.", "The onsets share the error of HSE06's gap. We have no test on such salts of divalent manganese, and in our tests on ten ionic halides without moments, to which it gave 4 to 6 eV, HSE06 was 1.1 to 2.6 eV narrower than the measured band gap.", "The remaining notes are on the crystal's structure and ground state.", "In our tests on five chlorides and bromides, the gap in r²SCAN with a U was up to 1.5 eV too narrow.", "r²SCAN+U+rVV10 can choose the wrong magnetic order, or give one to a crystal that really has none."], "caution": "The crystal's structure or ground state is in some doubt; see the notes after the results.", "structure": {"cell": {"a": 6.923, "b": 7.254, "c": 9.939, "beta": 111.24}, "sites": [["Cs", "2e", 0.1453, 0.25, 0.3963], ["Cs", "2e", 0.3098, 0.25, 0.9753], ["Mn", "2e", 0.6737, 0.25, 0.7654], ["Cl", "2e", 0.84, 0.25, 0.0237], ["Cl", "2e", 0.9163, 0.25, 0.6517], ["Cl", "4f", 0.5457, 0.4924, 0.2941]], "relaxed_in": "r²SCAN+U+rVV10 (U = 1.7 eV on Mn)", "starting_structure": "a calculated one from the Alexandria database"}, "values": {"refractive_index_at_long_wavelengths": 1.65, "electronic_permittivity": 2.73, "refractive_index_at_589_nm": 1.67, "refractive_index_at_589_nm_by_polarisation": {"along b": 1.67, "at 51° from c": 1.67, "at 30° from a": 1.68}, "birefringence_at_long_wavelengths": 0.012, "birefringence_at_589_nm": 0.013, "abbe_number": 44, "onset_of_direct_absorption_at_1_per_μm_eV": 5.7, "onset_above_band_gap_eV": 0.35, "onset_of_direct_absorption_at_10_per_μm_eV": 6.59, "direct_absorption_at_589_nm_per_μm": 0, "efficiency_of_an_ideal_solar_cell_0.5_μm_thick_by_direct_absorption_percent": 0.0}, "ground_state": {"method": "r²SCAN+U+rVV10", "program": "dft", "energy_above_hull_meV_per_atom": 39, "magnetic_order": "antiferromagnetic", "kind_of_order_is_decided_in_this_method": false}, "notes_on_the_results": {"notes": ["Every transition is moved up by 0.74 eV, which makes the least direct gap 5.35 eV, as in HSE06. That is also its band gap.", "The transition across r²SCAN+U+rVV10's least direct gap, at Γ, is weak: its Kane energy 2|p|²/m is 0.53 eV, as a mean over polarisations. The first transition at that point whose mean Kane energy is 1 eV or more lies 1.36 eV higher.", "Direct absorption that is under 1 per μm, but can still matter in a thick piece, begins at the least direct gap of 5.35 eV.", "Some polarisation reaches 1 per μm at 5.40 eV, and at 5.79 eV all of them do, a spread of 0.39 eV. The first polarisation lies along b and the last at 8° from c, 90° apart. In between, the strongest absorption falls back to 1.6 per μm, at 5.64 eV.", "Up to 12 eV, the mean ε₂, smoothed by 0.1 eV, has peaks of 2.4 at 7.0 eV and 3.8 at 8.9 eV.", "The remaining notes are on the crystal's structure and ground state.", "The crystal lies 39 meV per atom above another structure of this formula, one from the Materials Project in space group I4/mmm.", "The magnetic order is undecided, since the lowest states are too close to rank with confidence.", "The gap depends on the order: in r²SCAN+U+rVV10 and on the same k-points, another state, with a net moment of 5.0 μB per formula unit, has a gap that is 0.16 eV narrower."]}, "run_times": {"this_property": ["HSE06 single point with band energies (14 atoms, 12 k-points, bands at 6 k-points, spin-polarised): 53 s on 16 vCPUs (Intel Xeon).", "r²SCAN+U+rVV10 single point with independent-particle optics (14 atoms, 90 k-points, 45-point k-mesh for the optics, 151 bands, k·p interpolation between the k-points, spin-polarised): 2.4 min on 16 vCPUs (Intel Xeon).", "r²SCAN+U+rVV10 single point with independent-particle optics (14 atoms, 90 k-points, 1 k-point for the optics, 54 empty bands, spin-polarised): 42 s on 16 vCPUs (AMD EPYC).", "Together these used 63 vCPU-minutes."]}}